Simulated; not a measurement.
{"formula": "Cu3MgNi4O12", "space_group": "Im-3", "property": "relaxed structure and formation energy", "method": {"name": "r²SCAN+U (U = 3 eV on Cu and 2.4 eV on Ni)", "program": "dft", "known_error": "On oxides, oxysalts and halides of mono- and divalent Cu in our tests, each left out of the fit of its elements' energies, it missed measured formation enthalpies by 0.02 eV per atom on average. Its competing phases and elements may have used any of our builds. Put on one zero, their energies agreed within 0.13 meV per atom in nine of ten, but about one magnetic run in fifty ended in another state."}, "notes": ["A learned potential took the relaxation's first steps, and DFT finished it. No distortion of lower symmetry was looked for, except any that an order of spins or orbitals brings, so the crystal may be unstable against one.", "The hull is built from a list of measured and predicted phases of these elements, in the same method. Most of those were relaxed by a learned potential and then loosely by DFT, which in a few left the potential's cell as it was.", "The energies of the metals with a U, and of O₂, F₂ and Cl₂, each have a shift that is fitted to measured formation enthalpies.", "The states at the Fermi level are averaged over about 0.1 eV.", "The formation energy is relative to Cu's fitted energy, hcp Mg, Ni's fitted energy and O₂'s fitted energy.", "The relaxed crystal is itself among the listed phases, one from the Materials Project.", "r²SCAN+U can choose the wrong magnetic order, or give one to a crystal that really has none."], "caution": "Some of these results are doubtful; see the notes after them.", "values": {"formation_energy_eV_per_atom": -0.925, "energy_above_hull_meV_per_atom": 128, "band_gap_eV": 0.0, "states_at_fermi_level_per_eV_per_atom": 0.18, "unenhanced_sommerfeld_coefficient_mJ_per_K2_per_mol_of_atoms": 0.42, "density_g_per_cm3": 5.91, "volume_Å3_per_atom": 9.01, "magnetic_order": "ferromagnetic", "kind_of_order_is_decided_in_this_method": true, "net_moment_μB_per_formula_unit": 3.0, "dimensions_of_bonding": 3, "is_polar": false, "nearest_neighbours_Å": {"Cu–O": 1.85, "Ni–O": 1.9, "Mg–O": 2.49}, "neighbours": {"Cu": "4 O at 1.85 Å [CuO₄ square, angles 83 to 97°]", "Mg": "12 O at 2.49 Å [MgO₁₂ icosahedron]", "Ni": "6 O at 1.90 Å [NiO₆ octahedron]", "O": "1 Cu at 1.85 Å, 2 Ni at 1.90 Å and 1 Mg at 2.49 Å"}, "shortest_distances_of_other_pairs_Å": {"Cu–Ni": 3.08, "Mg–Ni": 3.08, "Cu–Cu": 3.56, "Cu–Mg": 3.56, "Ni–Ni": 3.56}, "lowest_mixture_of_other_formulas": [{"formula": "Ni7O8", "space_group": "Fm-3m", "share_of_atoms": 0.348, "formation_energy_eV_per_atom": -1.166, "structure_is_from": "our own calculations"}, {"formula": "CuO", "space_group": "C2/c", "share_of_atoms": 0.3, "formation_energy_eV_per_atom": -0.813, "structure_is_from": "the Materials Project"}, {"formula": "Mg4Ni3O8", "space_group": "I4/mmm", "share_of_atoms": 0.188, "formation_energy_eV_per_atom": -2.152, "structure_is_from": "our own calculations"}, {"formula": "O2", "share_of_atoms": 0.164}], "energy_above_that_mixture_meV_per_atom": 128}, "structure": {"cell": {"a": 7.116}, "sites": [["Cu", "6b", 0, 0.5, 0.5], ["Mg", "2a", 0, 0, 0], ["Ni", "8c", 0.25, 0.25, 0.25], ["O", "24g", 0, 0.1721, 0.3054]], "relaxed_in": "r²SCAN+U (U = 3 eV on Cu and 2.4 eV on Ni)", "before_relaxation": {"source": "a calculated one from the Alexandria database", "space_group": "Im-3", "cell": {"a": 7.237}, "sites": [["Cu", "6b", 0, 0.5, 0.5], ["Mg", "2a", 0, 0, 0], ["Ni", "8c", 0.25, 0.25, 0.25], ["O", "24g", 0, 0.1686, 0.3064]]}}, "notes_on_the_results": {"notes": ["Through its 4 O, Cu shares edges with 2 Mg, and corners with 8 Ni. Through its 12 O, Mg shares faces with 8 Ni, and edges with 6 Cu. Through its 6 O, Ni shares faces with 2 Mg, and corners with 6 Cu and 6 Ni (Ni–O–Ni 138°).", "Another structure of this formula, one from the Materials Project in space group R3, lies 1 meV per atom below the crystal, which counts as a tie, and has nearly the same volume.", "Occupations of the d shells' natural orbitals, out of 1 for each spin, with U = 3 eV on Cu and 2.4 eV on Ni: Cu, majority 0.99 × 2, 0.98 × 2, 0.70 and minority 0.99 × 3, 0.98, 0.58; Ni, majority 1.00, 0.99 × 2, 0.79 × 2 and minority 1.00, 0.99 × 2, 0.29 × 2.", "The electrons with a U may settle in several states, and this is the lowest that a search found in this cell.", "The crystal comes out as a metal with its U, which suits insulators: a U favours moments, and an order of charges or orbitals that would open a gap can be missed."]}, "run_times": {"relaxation_and_ground_state": ["The learned potential PET-OMat, first guess at the structure, which DFT may not use (20 atoms): 9 s on 4 vCPUs (Intel Xeon).", "r²SCAN+U single point, 22 runs (20 atoms): from 9 s (3×3×3 k-mesh, spin-polarised, light settings) to 59 s (4×4×4 k-mesh, spin-polarised) on 4 vCPUs (Intel Xeon), summing to 12 min.", "r²SCAN+U single point, 10 runs (spin-polarised): from 13 s (20 atoms, 6×6×6 k-mesh, light settings) to 6.2 min (80 atoms, 128 k-points) on 16 vCPUs (Intel Xeon), summing to 15 min.", "r²SCAN+U search for the lowest filling of the orbitals, 3 runs (20 atoms, 3×3×3 k-mesh, spin-polarised, light settings): 22 to 28 s each on 4 vCPUs (Intel Xeon), summing to 76 s.", "r²SCAN+U relaxation, 3 runs (spin-polarised): from 22 s (20 atoms, 6×6×6 k-mesh, 5 steps) to 7.2 min (40 atoms, 108 k-points, 19 steps) on 16 vCPUs (Intel Xeon), summing to 14 min.", "r²SCAN+U single point (20 atoms, 6×6×6 k-mesh, spin-polarised, light settings): 2.6 min on 16 vCPUs (Intel Xeon).", "r²SCAN+U single point with band energies, 2 runs (20 atoms, 8×8×8 k-mesh, spin-polarised): 15 s (bands at 2 k-points) and 23 s (bands at 90 k-points) on 16 vCPUs (Intel Xeon).", "Together these used 9.4 vCPU-hours."]}}